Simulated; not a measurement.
{"formula": "Ba3FeUS6", "space_group": "R-3c", "property": "electric field gradients and quadrupole couplings", "method": {"name": "r²SCAN+rVV10", "program": "dft", "known_error": "In our tests on 74 crystals, none a known magnet or with a U, 83 quadrupole couplings lay typically 10% from the measured ones, but small ones can be far off, and in four salts with nearly degenerate d orbitals Fe's Mössbauer splittings were mostly 1.6 to 3 times too large."}, "notes": ["The gradients are for atoms at rest. Vzz is the tensor's principal value of largest size. A coupling is the size of eQVzz/h, for the isotope's tabulated quadrupole moment Q (Stone, IAEA, INDC(NDS)-0833, 2021).", "Spin–orbit coupling is left out, which can move the gradients at and beside U. In our tests it moved some heavy elements' by next to nothing, and Bi's in Bi₂Se₃ by over half.", "The remaining notes are on the crystal's structure and ground state.", "A partly filled 5f shell has several states in r²SCAN, and a calculation can end in one that is up to 0.1 eV per atom above the lowest, with another gap and another ranking of the magnetic orders.", "The ground state's moments on uranium are the spins alone, without the orbital moments that spin–orbit coupling brings. The real moments on uranium, and their order, may be quite different, or they may vanish.", "r²SCAN puts the filled 5f levels of uranium too high and the empty ones too low, so the real gap may be much wider than r²SCAN's.", "r²SCAN+rVV10 can choose the wrong magnetic order, or give one to a crystal that really has none."], "caution": "The crystal's structure or ground state is in some doubt; see the notes after the results.", "values": {"sites": {"Ba": {"Vzz_1e21_V_per_m2": 5.59, "asymmetry": 0.58, "isotope": "137Ba", "quadrupole_coupling_size_MHz": 31.9, "highest_NQR_line_MHz": 16.8}, "Fe": {"Vzz_1e21_V_per_m2": -13.5, "asymmetry": 0.11}, "U": {"Vzz_1e21_V_per_m2": null}, "S": {"Vzz_1e21_V_per_m2": 2.46, "asymmetry": 0.58, "Vzz_axis": "towards a neighbouring Fe", "isotope": "33S", "quadrupole_coupling_size_MHz": 4.12, "highest_NQR_line_MHz": 2.17}}}, "structure": {"cell": {"a": 12.07, "c": 13.343}, "sites": [["Ba", "18e", 0.3788, 0, 0.25], ["Fe", "6b", 0, 0, 0], ["U", "6a", 0, 0, 0.25], ["S", "36f", 0.026, 0.1794, 0.3852]], "relaxed_in": "r²SCAN+rVV10", "starting_structure": "a calculated one from the Materials Project"}, "ground_state": {"method": "r²SCAN+rVV10", "program": "dft", "energy_above_hull_meV_per_atom": 0, "magnetic_order": "antiferromagnetic", "kind_of_order_is_decided_in_this_method": false}, "notes_on_the_results": {"notes": ["In 10²¹ V/m², Vzz comes out as −37.2 (asymmetry 0.62) at U. That isn't given as a value, since the f shell may be partly filled, and this calculation can't be relied on for which of its orbitals are filled.", "By Löwdin's projections, S's p orbital along the axis of Vzz holds 1.58 electrons, and the two across it 1.58 each on average. These counts move charge from anions to cations, so they compare only between sites with like neighbours, and to about 0.03 electron. In our tests an imbalance of under 0.2 electron followed the gradient poorly.", "The gradients are those of the magnetic state, whose order, uneven filling of the orbitals or slight distortion can give a site a gradient or an asymmetry that the structure's symmetry forbids. Where it makes a site's atoms differ, the largest is given. Vzz runs from +5.30 to +5.59 at Ba. An NQR line leaves out the hyperfine field of that order, which would split it.", "The remaining notes are on the crystal's structure and ground state.", "The magnetic order is undecided, since the lowest states are too close to rank with confidence.", "The gap depends on the order: in r²SCAN+rVV10 and on the same k-points, another state, with a net moment of 2.0 μB per formula unit, has a gap that is 0.09 eV narrower.", "In its magnetic order, a distortion shifts atoms by up to 0.03 Å, which is averaged out in the structure that is given.", "The ground state's band edges weren't searched for again with spin–orbit coupling, so its gap with that may be too wide."]}, "run_times": {"this_property": ["r²SCAN+rVV10 single point with electric field gradients (44 atoms, 45 k-points, spin-polarised): 3.5 min on 16 vCPUs (AMD EPYC).", "r²SCAN+rVV10 single point (44 atoms, 45 k-points, spin-polarised): 6.4 min on 16 vCPUs (AMD EPYC).", "Together these used 2.7 vCPU-hours."]}}